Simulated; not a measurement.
{"formula": "La4Rh12B3As", "space_group": "Im-3m", "property": "electric field gradients and quadrupole couplings", "method": {"name": "r²SCAN", "program": "dft", "known_error": "In our tests on 74 crystals, 83 quadrupole couplings of various elements lay typically 10% from the measured ones, and within 25% four times in five, though small ones can be far off."}, "notes": ["The gradients are for atoms at rest. Vzz is the tensor's principal value of largest size. A coupling is the size of eQVzz/h, for the isotope's tabulated quadrupole moment Q (Stone, IAEA, INDC(NDS)-0833, 2021). A site's number counts its element's sites in the structure's order."], "caution": "Some of these results are doubtful; see the notes after them.", "structure": {"cell": {"a": 8.69}, "sites": [["La", "8c", 0.25, 0.25, 0.25], ["Rh", "12d", 0.25, 0, 0.5], ["Rh", "12e", 0.269, 0, 0], ["B", "6b", 0, 0.5, 0.5], ["As", "2a", 0, 0, 0]], "relaxed_in": "r²SCAN", "starting_structure": "a calculated one from the Alexandria database"}, "values": {"sites": {"La": {"Vzz_1e21_V_per_m2": -0.55, "asymmetry": 0.0, "isotope": "139La", "quadrupole_coupling_size_MHz": 2.75, "highest_NQR_line_MHz": 0.588}, "Rh1": {"Vzz_1e21_V_per_m2": -3.1, "asymmetry": 0.0}, "Rh2": {"Vzz_1e21_V_per_m2": -2.46, "asymmetry": 0.0}, "B": {"Vzz_1e21_V_per_m2": -0.5, "asymmetry": 0.0, "Vzz_axis": "along ⟨100⟩ (towards a neighbouring Rh)", "isotope": "11B", "quadrupole_coupling_size_MHz": 0.495, "highest_NQR_line_MHz": 0.248}, "As": {"Vzz_1e21_V_per_m2": 0.0}}}, "ground_state": {"method": "r²SCAN", "program": "dft", "energy_above_hull_meV_per_atom": 51, "magnetic_order": "none"}, "notes_on_the_results": {"notes": ["Among the atoms of B, Vzz lies along 3 different directions.", "By Löwdin's projections, B's p orbital along the axis of Vzz holds 0.86 electrons, and the two across it 0.83 each on average. These counts move charge from anions to cations, so they compare only between sites with like neighbours, and to about 0.03 electron. In our tests an imbalance of under 0.2 electron followed the gradient poorly.", "At La, Rh1 and Rh2, a coarser mesh of k-points may change the gradient by up to a quarter, or by 0.04 × 10²¹ V/m² where it is small."]}, "run_times": {"this_property": ["r²SCAN single point with electric field gradients (20 atoms, 9×9×9 k-mesh): 7 s on 16 vCPUs (AMD EPYC).", "r²SCAN single point with electric field gradients (20 atoms, 7×7×7 k-mesh): 64 s on 4 vCPUs (Intel Xeon).", "r²SCAN single point (20 atoms, 7×7×7 k-mesh): 34 s on 4 vCPUs (Intel Xeon).", "Together these used 8.4 vCPU-minutes."]}}